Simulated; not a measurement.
{"reaction": "SO2Cl2 → SO2Cl + Cl", "what": "Loss of Cl from sulfuryl chloride as a radical, in the gas", "about": "Each species is calculated as one uncharged molecule in vacuum, in its lowest form found, whatever its form in a real solid, liquid or vapour. Molecules are chosen to fill series, and some have never been made.", "series": ["Loss of Cl from MO2Cl2 as a radical, in the gas"], "method": {"program": "The DFT code, in Gaussian basis sets, with all electrons and scalar relativity (X2C).", "structures": "Shapes, conformers and spins were searched with the learned potential OrbMol-v2. The lowest few of each spin were then relaxed in PBE0-D3(BJ), which also gave the harmonic vibrations. That used x2c-TZVPPall on C and H, and the energies' basis on other atoms.", "energies": "Single points on those structures, each with a search for lower electronic states, in x2c-TZVPPall (quadruple zeta from K on) with added diffuse functions, and with no counterpoise correction. Open shells are unrestricted, and so is a singlet where that lowers it. Each species has the spin that is lowest in ωB97M-V, which is the main method. ωB97M(2) is a double hybrid.", "CCSD(T)": "On restricted Hartree–Fock orbitals, in x2c-TZVPPall, plus MP2's change on going to x2c-QZVPPall with added diffuse functions. Hf to Hg instead have cc-pwCVTZ-PP and cc-pwCVQZ-PP, with core potentials. The valence is correlated, with any shells just under it, and the rest is frozen. It isn't extrapolated to a complete basis.", "thermal_terms": "An ideal gas at 1 bar, of rigid rotors with PBE0-D3(BJ)'s unscaled harmonic vibrations. The entropy of modes under about 100 cm⁻¹ is damped by Grimme's formula. Only one conformer counts, so entropies and free energies of floppy molecules are rough. All the methods share these terms, and the spin–orbit shift.", "charges_and_bond_orders": "Intrinsic charges and spin populations come from the DFT code's own form of intrinsic atomic orbitals, and bond orders are Wiberg–Mayer indices in similar orbitals.", "spin_orbit_coupling": "Only degenerate radicals' first-order lowering is counted, from their PBE0 orbitals, or for a free atom from the DFT code's built-in PBE atom."}, "check_against_measurements": "This reaction counts as unchecked, as the check had too few cases like it. On 36 measured main-group bond enthalpies (nearly all to H, halogens or alkyls, and none of them to Ga or In), ωB97M-V is off by a mean of 10 kJ/mol (3.1%), and passes the marks that were set beforehand.", "check_of_the_search": "Of 139 random reactions that were searched again, with 2.5 times the effort and other random starts, 0 of 263 species and 2 of 32 saddles came out over 4 kJ/mol lower. The largest fall in a barrier was 41 kJ/mol (13%). The reaction enthalpies moved by a mean of 0.1 kJ/mol (0.04%). That leaves out 1 whose repeat hadn't ended.", "products_less_reactants": {"enthalpy_at_298_K_kJ_per_mol": {"ωB97M-V": 253.0, "PBE0-D3(BJ)": 250.9, "r²SCAN-D4": 245.8, "ωB97M(2)": 249.0, "CCSD(T)": 245.4}, "agreement": "The 5 values agree on its sign. They span 8 kJ/mol, or 3% of ωB97M-V's.", "its_parts_kJ_per_mol": {"ωB97M-V electronic energy": 261.5, "spin–orbit shift": -3.7, "PBE0-D3(BJ) zero-point energy": -8.5, "heating to 298 K": 3.7}, "PBE0-D3(BJ)_entropy_at_298_K_J_per_mol_K": 151, "ωB97M-V_Gibbs_energy_at_1_bar_kJ_per_mol": {"298 K": 208, "500 K": 177, "700 K": 147}, "D3(BJ)_dispersion's_part_of_PBE0's_value_kJ_per_mol": 6.9}, "the_broken_bond_in_PBE0-D3(BJ)": {"ligand": "Cl", "distances_Å": {"S–Cl": 2.013}, "bond_order": 0.7, "relaxed_force_constant_N_per_m": 253, "ligand's_intrinsic_charge_e": -0.21, "ligand's_Bader_charge_e": -0.2, "electronic_energy_to_part_the_unrelaxed_fragments_kJ_per_mol": 263, "their_relaxation_afterwards_kJ_per_mol": {"the rest": -5, "the ligand": 0}}, "ceilings_on_the_rate": {"method": "A rough ceiling, as no path was searched: the equilibrium constant, times the rate at which the two products would rejoin if every collision of hard spheres 5 Å across did so, and at most kT/h. A barrier to rejoining, a change of spin or the need to line up makes the real rate lower, perhaps by powers of ten. It's the forward rate alone, in the high-pressure limit, so a small molecule at a reactor's pressure can be far slower, and a surface far faster. The rates aren't checked against measurements, and an error of 10 kJ/mol changes one 8-fold at 300 °C. The methods share their entropies, whose error can be tenfold too, and isn't in the spread.", "200 °C": {"log10_of_the_rate_per_s": {"ωB97M-V": -10.2, "PBE0-D3(BJ)": -9.9, "r²SCAN-D4": -9.4, "ωB97M(2)": -9.7, "CCSD(T)": -9.3}, "spread_across_methods_in_powers_of_ten": 0.8, "in_ωB97M-V": {"set_by": "the products' parting", "ΔH_kJ_per_mol": 254, "log10_of_the_prefactor_of_exp(−ΔH/RT)_per_s": 17.8}}, "300 °C": {"log10_of_the_rate_per_s": {"ωB97M-V": -5.3, "PBE0-D3(BJ)": -5.1, "r²SCAN-D4": -4.7, "ωB97M(2)": -5.0, "CCSD(T)": -4.6}, "spread_across_methods_in_powers_of_ten": 0.7, "in_ωB97M-V": {"set_by": "the products' parting", "ΔH_kJ_per_mol": 254, "log10_of_the_prefactor_of_exp(−ΔH/RT)_per_s": 17.8}}, "400 °C": {"log10_of_the_rate_per_s": {"ωB97M-V": -1.9, "PBE0-D3(BJ)": -1.8, "r²SCAN-D4": -1.4, "ωB97M(2)": -1.6, "CCSD(T)": -1.3}, "spread_across_methods_in_powers_of_ten": 0.6, "in_ωB97M-V": {"set_by": "the products' parting", "ΔH_kJ_per_mol": 254, "log10_of_the_prefactor_of_exp(−ΔH/RT)_per_s": 17.8}}}, "species": [{"species": "SO2Cl2", "name": "sulfuryl chloride", "formula": "Cl2O2S", "spin": "singlet", "starts_relaxed": {"by the learned potential": 16, "by DFT, until clearly higher": 3}, "in_PBE0-D3(BJ)": {"bonds_to_the_centre": [{"ligand": "O", "count": 2, "distances_Å": {"S–O": 1.416}, "bond_order": 1.25, "relaxed_force_constant_N_per_m": 1140, "ligand's_intrinsic_charge_e": -0.82}, {"ligand": "Cl", "count": 2, "distances_Å": {"S–Cl": 2.013}, "bond_order": 0.7, "relaxed_force_constant_N_per_m": 253, "ligand's_intrinsic_charge_e": -0.21}], "angles_degrees": {"Cl–S–Cl": [101], "Cl–S–O": [108], "O–S–O": [123]}, "centre's_charge_e": {"intrinsic": 2.06, "Bader": 2.95}, "dipole_moment_D": 1.84, "highest_filled_level_eV": -9.89, "orbital_gap_eV": 6.88, "zero_point_energy_kJ_per_mol": 32.9, "entropy_at_298_K_J_per_mol_K": 311, "strongest_harmonic_infrared_bands_[cm⁻¹,km/mol]": [[360, 3], [573, 95], [596, 291], [1225, 151], [1467, 168]], "atoms_Å": "S 0.000 0.000 0.000; O 0.940 -0.883 -0.584; O 0.255 1.380 0.188; Cl -0.548 -0.771 1.777; Cl -1.725 -0.173 -1.024"}}, {"species": "SO2Cl", "name": "chlorodioxosulfur", "formula": "ClO2S", "spin": "doublet", "⟨S²⟩_in_ωB97M-V": 0.757, "starts_relaxed": {"by the learned potential": 16, "by DFT, until clearly higher": 3}, "in_PBE0-D3(BJ)": {"bonds_to_the_centre": [{"ligand": "O", "count": 2, "distances_Å": {"S–O": 1.435}, "bond_order": 1.33, "relaxed_force_constant_N_per_m": 988, "ligand's_intrinsic_charge_e": -0.76}, {"ligand": "Cl", "count": 1, "distances_Å": {"S–Cl": 2.07}, "bond_order": 0.71, "relaxed_force_constant_N_per_m": 175, "ligand's_intrinsic_charge_e": -0.21}], "angles_degrees": {"Cl–S–O": [108], "O–S–O": [122]}, "centre's_charge_e": {"intrinsic": 1.74, "Bader": 2.6}, "centre's_intrinsic_spin_population": 0.34, "dipole_moment_D": 1.35, "highest_filled_level_eV": -8.73, "orbital_gap_eV": 3.53, "zero_point_energy_kJ_per_mol": 24.4, "entropy_at_298_K_J_per_mol_K": 297, "strongest_harmonic_infrared_bands_[cm⁻¹,km/mol]": [[313, 3], [480, 45], [514, 101], [1142, 89], [1358, 130]], "atoms_Å": "S 0.000 0.000 0.000; O 0.958 -0.850 -0.647; O 0.199 1.415 0.130; Cl -0.388 -0.775 1.880"}}, {"species": "Cl", "name": "chlorine atom", "formula": "Cl", "smiles": "[Cl]", "spin": "doublet", "⟨S²⟩_in_ωB97M-V": 0.752}], "run_times": ["search over shapes, conformers and spins, with the learned potential OrbMol-v2, 2 runs (4 to 5 atoms): 17 to 27 s each on 4 vCPUs (AMD EPYC).", "PBE0-D3(BJ) relaxations and vibrations, in the DFT code, 3 runs (1 to 5 atoms): 5 to 121 s each on 4 vCPUs (AMD EPYC, Intel Xeon).", "single points in four functionals, with PBE0's charges and bond orders, in the DFT code, 3 runs (1 to 5 atoms): 7 to 41 s each on 4 vCPUs (AMD EPYC, Intel Xeon).", "CCSD(T) in a triple-zeta basis, and MP2 in a quadruple-zeta one, in the DFT code (5 atoms): 26 s on 8 vCPUs (AMD EPYC).", "CCSD(T) in a triple-zeta basis, and MP2 in a quadruple-zeta one, in the DFT code, 2 runs (1 to 4 atoms): 4 to 44 s each on 4 vCPUs (AMD EPYC).", "PBE0-D3(BJ) single points of the two unrelaxed fragments, in the DFT code (4 atoms): 8 s on 4 vCPUs (AMD EPYC)."]}